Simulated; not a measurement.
{"formula": "Na2DyYS4", "space_group": "P2/m", "property": "relaxed structure and formation energy", "method": {"name": "r²SCAN", "program": "our DFT code", "known_error": "On compounds of trivalent lanthanides with 4f in the core in our tests, it missed measured volumes by 1.5% and five formation enthalpies by 0.1 eV per atom on average. Its competing phases and elements may have used any of our builds. Put on one zero, their energies agreed within 0.13 meV per atom in nine of ten, but about one magnetic run in fifty ended in another state."}, "notes": ["A learned potential took the relaxation's first steps, and DFT finished it. No distortion of lower symmetry was looked for, except any that an order of spins or orbitals brings, so the crystal may be unstable against one.", "The hull is built from a list of measured and predicted phases of these elements, in the same method. Most of those were relaxed by a learned potential and then loosely by DFT, which in a few left the potential's cell as it was.", "A label such as Na1 counts that element's sites, in the structure's order.", "The formation energy is relative to bcc Na, hcp Dy (taken without spin, though weak 5d moments would lower that metal by about 20 meV per atom in r²SCAN with 4f frozen), hcp Y (ferromagnetic in r²SCAN, unlike the real metal; the moments lower that metal by about 40 meV per Y atom) and orthorhombic S₈.", "Our list of phases has no other structure of this formula, so none was compared.", "Dy is calculated as trivalent, with its 4f electrons held in the core, so their moment and levels are left out. Its PAW file is pslibrary's, regenerated with an added f projector that was set by agreement with VASP.", "Holding 4f in the core leaves false steps in formation energy from one lanthanide to the next. The energy above the hull mostly cancels these steps. A frozen 4f shell overstates the lanthanides' contraction. In our r²SCAN tests against measured cells, insulators' volumes were typically 2% too large with Pr or Nd and 1 to 2% too small with Dy to Tm, against 0.5% too large with Y, La or Lu.", "The gap in r²SCAN is usually too narrow, but the 4f levels that are left out, above all Pr's and Tb's, can really lie inside a wide gap, and make the real one narrower still."], "structure": {"cell": {"a": 6.881, "b": 3.973, "c": 7.002, "beta": 109.12}, "sites": [["Na", "1a", 0, 0, 0], ["Na", "1e", 0.5, 0.5, 0], ["Dy", "1f", 0, 0.5, 0.5], ["Y", "1g", 0.5, 0, 0.5], ["S", "2m", 0.2424, 0, 0.7283], ["S", "2n", 0.2569, 0.5, 0.2716]], "relaxed_in": "r²SCAN", "before_relaxation": {"source": "a calculated one from the Alexandria database", "space_group": "P2/m", "cell": {"a": 6.903, "b": 3.986, "c": 7.072, "beta": 108.98}, "sites": [["Na", "1a", 0, 0, 0], ["Na", "1e", 0.5, 0.5, 0], ["Dy", "1f", 0, 0.5, 0.5], ["Y", "1g", 0.5, 0, 0.5], ["S", "2m", 0.2419, 0, 0.7267], ["S", "2n", 0.2573, 0.5, 0.273]]}}, "values": {"formation_energy_eV_per_atom": -2.147, "energy_above_hull_meV_per_atom": 0, "band_gap_eV": 2.68, "gap_is_direct": true, "least_direct_gap_eV": 2.68, "density_g_per_cm3": 3.91, "volume_Å3_per_atom": 22.61, "magnetic_order_without_4f_moments": "none", "dimensions_of_bonding": 3, "is_polar": false, "nearest_neighbours_Å": {"Dy–S": 2.74, "Y–S": 2.75, "Na–S": 2.91}, "neighbours": {"Na1": "6 S at 2.91 Å [NaS₆ octahedron, angles 86 to 94°]", "Na2": "6 S at 2.92 Å [NaS₆ octahedron, angles 86 to 94°]", "Dy": "6 S (2 at 2.74 and 4 at 2.75 Å) [DyS₆ octahedron]", "Y": "6 S at 2.75 Å [YS₆ octahedron]", "S1": "2 Dy at 2.75 Å, 1 Y at 2.75 Å and 3 Na (1 at 2.91 and 2 at 2.92 Å)", "S2": "1 Dy at 2.74 Å, 2 Y at 2.75 Å and 3 Na (2 at 2.91 and 1 at 2.92 Å)"}, "shortest_distances_of_other_pairs_Å": {"Na–Na": 3.97, "Dy–Y": 3.97, "Dy–Dy": 3.97, "Y–Y": 3.97}, "lowest_mixture_of_other_formulas": [{"formula": "NaDyS2", "space_group": "R-3m", "share_of_atoms": 0.5, "formation_energy_eV_per_atom": -2.148, "structure_is_from": "the Materials Project"}, {"formula": "NaYS2", "space_group": "R-3m", "share_of_atoms": 0.5, "formation_energy_eV_per_atom": -2.146, "structure_is_from": "the Materials Project"}], "energy_above_that_mixture_meV_per_atom": 0}, "notes_on_the_results": {"notes": ["Through its 6 S, Na1 shares edges with 6 Na, 4 Dy and 2 Y, and corners with 6 Y. Through its 6 S, Na2 shares edges with 6 Na, 2 Dy and 4 Y, and corners with 6 Dy. Through its 6 S, Dy shares edges with 6 Na, 2 Dy and 4 Y, and corners with 6 Na. Through its 6 S, Y shares edges with 6 Na, 4 Dy and 2 Y, and corners with 6 Na.", "No moments survive from a start with parallel spins.", "The band gap is direct, at Γ. The conduction bands are as low at the zone-boundary point k = (0.5, 0.5, −0.5), to within 0.01 eV. Here k is in the reciprocal axes of the conventional cell."]}, "run_times": {"relaxation_and_ground_state": ["The learned potential PET-OMat, first guess at the structure, which DFT may not use (8 atoms): 9 s on 4 vCPUs (Intel Xeon).", "Our DFT code, r²SCAN single point, 2 runs (8 atoms): 7 s (54 k-points, spin-polarised) and 14 s (240 k-points) on 4 vCPUs (Intel Xeon).", "Our DFT code, r²SCAN relaxation (8 atoms, 54 k-points, 5 steps): 12 s on 4 vCPUs (Intel Xeon).", "Our DFT code, r²SCAN single point with band energies, 2 runs (8 atoms, 54 k-points): 11 s (bands at 18 k-points) and 19 s (bands at 127 k-points) on 4 vCPUs (Intel Xeon).", "Together these used 4.8 vCPU-minutes."]}}